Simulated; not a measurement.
{"formula": "AlV2F9", "space_group": "P-3m1", "property": "relaxed structure and formation energy", "method": {"name": "r²SCAN+U (U = 1 eV on V)", "program": "dft", "known_error": "On oxides and halides with a U in our tests, it missed measured formation enthalpies by 0.03 eV per atom and volumes by 1% on average. Its competing phases and elements may have used any of our builds. Put on one zero, their energies agreed within 0.13 meV per atom in nine of ten, but about one magnetic run in fifty ended in another state."}, "notes": ["A learned potential took the relaxation's first steps, and DFT finished it. No distortion of lower symmetry was looked for, except any that an order of spins or orbitals brings, so the crystal may be unstable against one.", "The hull is built from a list of measured and predicted phases of these elements, in the same method. Most of those were relaxed by a learned potential and then loosely by DFT, which in a few left the potential's cell as it was.", "The energies of the metals with a U, and of O₂, F₂ and Cl₂, each have a shift that is fitted to measured formation enthalpies.", "In our tests on fluorides of Cr and Co, the method favoured the metal's higher valence by about 0.2 eV per metal atom, which bears on the energy above the hull.", "A label such as F1 counts that element's sites, in the structure's order.", "The formation energy is relative to fcc Al, V's fitted energy and F₂'s fitted energy.", "Our list of phases has no other structure of this formula, so none was compared.", "In our tests on five chlorides and bromides, the gap in r²SCAN with a U was up to 1.5 eV too narrow. We have tested no fluoride, whose gap may be several eV too narrow.", "r²SCAN+U can choose the wrong magnetic order, or give one to a crystal that really has none."], "caution": "Some of these results are doubtful; see the notes after them.", "structure": {"cell": {"a": 5.348, "c": 6.552}, "sites": [["Al", "1a", 0, 0, 0], ["V", "2d", "1/3", "2/3", 0.3238], ["F", "3f", 0.5, 0, 0.5], ["F", "6i", 0.1597, 0.8403, 0.1575]], "relaxed_in": "r²SCAN+U (U = 1 eV on V)", "before_relaxation": {"source": "a calculated one, made by putting other elements into a structure from the Materials Project or the Crystallography Open Database and relaxing it with the learned potential PET-OMat", "space_group": "P-3m1", "cell": {"a": 5.416, "c": 6.707}, "sites": [["Al", "1a", 0, 0, 0], ["V", "2d", "1/3", "2/3", 0.3234], ["F", "3f", 0.5, 0, 0.5], ["F", "6i", 0.1594, 0.8406, 0.1568]]}}, "values": {"formation_energy_eV_per_atom": -3.399, "energy_above_hull_meV_per_atom": 24, "band_gap_eV": 1.66, "gap_is_direct": false, "least_direct_gap_eV": 1.86, "density_g_per_cm3": 3.07, "volume_Å3_per_atom": 13.52, "magnetic_order": "antiferromagnetic", "kind_of_order_is_decided_in_this_method": false, "net_moment_μB_per_formula_unit": 0.0, "dimensions_of_bonding": 3, "is_polar": false, "nearest_neighbours_Å": {"Al–F": 1.8, "V–F": 1.93}, "neighbours": {"Al": "6 F at 1.80 Å [AlF₆ octahedron]", "V": "6 F (3 at 1.93 and 3 at 1.94 Å) [VF₆ octahedron]", "F1": "2 V at 1.93 Å (180° apart)", "F2": "1 Al at 1.80 Å and 1 V at 1.94 Å (Al–F–V 179°)"}, "shortest_distances_of_other_pairs_Å": {"Al–V": 3.75, "V–V": 3.86}, "lowest_mixture_of_other_formulas": [{"formula": "VF3", "space_group": "R-3c", "share_of_atoms": 0.667, "formation_energy_eV_per_atom": -3.192}, {"formula": "AlF3", "space_group": "R-3c", "share_of_atoms": 0.333, "formation_energy_eV_per_atom": -3.886, "structure_is_from": "the Materials Project"}], "energy_above_that_mixture_meV_per_atom": 24}, "notes_on_the_results": {"notes": ["Through its 6 F, Al shares corners with 6 V. Through its 6 F, V shares corners with 3 Al and 3 V (V–F–V 180°).", "The magnetic order is undecided, since a last start reached a state below the one that is given, and no other orders were tried there.", "Relaxed from bonds that are long and short in turn from ion to ion, which the starting structure's symmetry forbids, the crystal reaches a state with parallel spins that lies 7.2 meV per V below the state that is given, with a gap of about 1.5 eV. That shifts atoms by up to 0.10 Å, and the gain includes any tilts or other moves that come with it. So it would distort, and the values are the undistorted crystal's.", "Occupations of the d shells' natural orbitals, out of 1 for each spin, with U = 1 eV on V: V, majority 0.99 × 2, 0.18 × 2, 0.11 and minority 0.16 × 2, 0.09, 0.07 × 2.", "The electrons with a U may settle in several states, and this is the lowest that a search found in this cell.", "The band gap is indirect, from M to Γ. The least direct gap lies at L."]}, "run_times": {"relaxation_and_ground_state": ["r²SCAN+U single point, 15 runs: from 9 s (12 atoms, 72 k-points, light settings) to 55 s (12 atoms, 60 k-points, spin-polarised) on 4 vCPUs (AMD EPYC), summing to 4.6 min.", "r²SCAN+U single point, 4 runs (24 atoms, 36 k-points, spin-polarised, light settings): 8 to 10 s each on 16 vCPUs (AMD EPYC), summing to 35 s.", "r²SCAN+U search for the lowest filling of the orbitals, 4 runs (12 atoms, 18 k-points, spin-polarised, light settings): 8 s to 2.7 min each on 4 vCPUs (AMD EPYC), summing to 4.7 min.", "r²SCAN+U relaxation, 5 runs (12 atoms, spin-polarised): from 9 s (72 k-points, 5 steps) to 42 s (240 k-points, 2 steps) on 16 vCPUs (AMD EPYC), summing to 2.4 min.", "r²SCAN+U single point with band energies, 2 runs (12 atoms, 288 k-points, spin-polarised): 10 s (bands at 34 k-points) and 17 s (bands at 78 k-points) on 16 vCPUs (AMD EPYC).", "Together these used 93 vCPU-minutes."]}}